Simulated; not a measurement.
{"formula": "GdLuV2O8", "space_group": "I-4m2", "property": "relaxed structure and formation energy", "method": {"name": "r²SCAN", "program": "dft", "known_error": "On oxides and halides in our tests, it missed measured formation enthalpies by 0.07 eV per atom and volumes by 1% on average. Its competing phases and elements may have used any of our builds. Put on one zero, their energies agreed within 0.13 meV per atom in nine of ten, but about one magnetic run in fifty ended in another state."}, "notes": ["A learned potential took the relaxation's first steps, and DFT finished it. No distortion of lower symmetry was looked for, except any that an order of spins or orbitals brings, so the crystal may be unstable against one.", "The hull is built from a list of measured and predicted phases of these elements, in the same method. Most of those were relaxed by a learned potential and then loosely by DFT, which in a few left the potential's cell as it was.", "In our tests the cohesive energies of 22 transition metals missed by 0.4 eV per atom on average, and a compound carries its elements' errors in proportion.", "A label such as V1 counts that element's sites, in the structure's order.", "The formation energy is relative to ferromagnetic hcp Gd, hcp Lu (ferromagnetic in r²SCAN, unlike the real metal; the moments lower that metal by about 25 meV per Lu atom), bcc V and O₂ molecules.", "Our list of phases has no other structure of this formula, so none was compared.", "In a wide-gap oxide of Ti, V, Nb, Ta, Mo or W, the gap in r²SCAN is typically 0 to 15% below the measured edge of absorption, by our tests.", "r²SCAN can choose the wrong magnetic order, or give one to a crystal that really has none."], "caution": "Some of these results are doubtful; see the notes after them.", "values": {"formation_energy_eV_per_atom": -3.244, "energy_above_hull_meV_per_atom": 6, "cohesive_energy_eV_per_atom": 6.61, "band_gap_eV": 3.32, "gap_is_direct": true, "least_direct_gap_eV": 3.32, "density_g_per_cm3": 5.87, "volume_Å3_per_atom": 13.24, "magnetic_order": "ferromagnetic", "kind_of_order_is_decided_in_this_method": false, "net_moment_μB_per_formula_unit": 7.0, "dimensions_of_bonding": 3, "is_polar": false, "nearest_neighbours_Å": {"V–O": 1.7, "Lu–O": 2.28, "Gd–O": 2.31}, "neighbours": {"Gd": "8 O (4 at 2.31 and 4 at 2.46 Å)", "Lu": "8 O (4 at 2.28 and 4 at 2.41 Å) [distorted LuO₈ triangular dodecahedron]", "V1": "4 O at 1.71 Å [VO₄ tetrahedron, angles 102 to 113°]", "V2": "4 O at 1.70 Å [VO₄ tetrahedron, angles 99 to 115°]", "O1": "1 V at 1.71 Å, 1 Lu at 2.28 Å and 1 Gd at 2.46 Å", "O2": "1 V at 1.70 Å, 1 Gd at 2.31 Å and 1 Lu at 2.41 Å"}, "shortest_distances_of_other_pairs_Å": {"Gd–V": 3.14, "Lu–V": 3.14, "Gd–Lu": 3.89, "V–V": 3.89}, "lowest_mixture_of_other_formulas": [{"formula": "GdVO4", "space_group": "I4_1/amd", "share_of_atoms": 0.5, "formation_energy_eV_per_atom": -3.251, "structure_is_from": "the Materials Project"}, {"formula": "LuVO4", "space_group": "I4_1/amd", "share_of_atoms": 0.5, "formation_energy_eV_per_atom": -3.248, "structure_is_from": "the Materials Project"}], "energy_above_that_mixture_meV_per_atom": 6}, "structure": {"cell": {"a": 7.116, "c": 6.276}, "sites": [["Gd", "2a", 0, 0, 0], ["Lu", "2c", 0, 0.5, 0.25], ["V", "2b", 0, 0, 0.5], ["V", "2d", 0, 0.5, 0.75], ["O", "8i", 0.1873, 0, 0.6705], ["O", "8i", 0.3182, 0, 0.0732]], "relaxed_in": "r²SCAN", "before_relaxation": {"source": "a guess, made by putting other elements into another crystal's structure, and relaxing or resizing it with learned potentials", "space_group": "I-4m2", "cell": {"a": 7.115, "c": 6.257}, "sites": [["Gd", "2a", 0, 0, 0], ["Lu", "2c", 0, 0.5, 0.25], ["V", "2b", 0, 0, 0.5], ["V", "2d", 0, 0.5, 0.75], ["O", "8i", 0.1888, 0, 0.6713], ["O", "8i", 0.3181, 0, 0.0707]]}}, "notes_on_the_results": {"notes": ["The lowest orders that were compared lie within 1 meV per magnetic atom of each other, so in this method the crystal would order only below about 10 K, if at all, unless other pairs of spins couple more strongly.", "Through its 8 O, Gd shares edges with 4 Lu and 2 V, and corners with 4 V. Through its 8 O, Lu shares edges with 4 Gd and 2 V, and corners with 4 V. Through its 4 O, V1 shares edges with 2 Gd, and corners with 4 Lu. Through its 4 O, V2 shares edges with 2 Lu, and corners with 4 Gd.", "The relaxed crystal is itself among the listed phases, one built by analogy with a form of GdYV₂O₈.", "The magnetic order is undecided, since the lowest states are too close to rank with confidence.", "The band gap is direct, at Γ. Both edges of the gap belong to the majority spin."]}, "run_times": {"relaxation_and_ground_state": ["The learned potential PET-OMat, first guess at the structure, which DFT may not use (12 atoms): 11 s on 4 vCPUs (AMD EPYC).", "r²SCAN single point, 6 runs (spin-polarised): from 14 s (12 atoms, 4×4×4 k-mesh, light settings) to 45 s (24 atoms, 32 k-points, light settings) on 4 vCPUs (Intel Xeon), summing to 3.1 min.", "r²SCAN single point, 3 runs (spin-polarised): from 22 s (48 atoms, 16 k-points, light settings) to 59 s (48 atoms, 4×4×4 k-mesh) on 16 vCPUs (Intel Xeon), summing to 2.3 min.", "r²SCAN relaxation (12 atoms, 4×4×4 k-mesh, spin-polarised, 6 steps): 46 s on 4 vCPUs (Intel Xeon).", "r²SCAN single point with band energies (12 atoms, 256 k-points, bands at 60 k-points, spin-polarised): 21 s on 16 vCPUs (Intel Xeon).", "r²SCAN single point with band energies (12 atoms, 256 k-points, bands at 4 k-points, spin-polarised): 31 s on 4 vCPUs (Intel Xeon).", "Together these used 60 vCPU-minutes."]}}